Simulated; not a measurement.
{"material": "amorphous Ca₀.₈Ge₀.₂O₁.₂ on SiGe", "family": "amorphous insulators on silicon, germanium and other cubic channels", "design": {"channel": "SiGe", "host": "Ca", "guest": "Ge", "share": 0.2, "nitrogen": 0}, "what": "one cell of amorphous Ca₀.₈Ge₀.₂O₁.₂", "formula": "Ca40Ge10O60", "method": "Quenched from the melt with the learned potential PET-MAD, which also gave the vibrations, and relaxed with its cell in r²SCAN (our DFT code). The gap with vibrations is from one snapshot, so its difference from the gap at rest is noisy. A gap is at Γ. It passes over one filled level for every 20 anions, and up to as many empty ones that are spread over fewer than ten atoms. Our DFT code is version 0.2.0, and VASP is version 6.6.1, in our patched build r10. PET-MAD gives forces in two ways, as the gradient of its energy and by a quicker direct prediction, which needn't agree with it. This cell was quenched with the gradient, and the glasses in the method's own check against measurements with the direct forces. The optical permittivity is from r²SCAN in VASP.", "check_against_measurements": {"summary": "This method failed its check, against internal photoemission from one group on 12 channels and photoemission from seven groups on silicon. Between channels, a change in the insulator's conduction edge over the channel's valence edge was 0.68 eV off (root mean square), where 0.5 was allowed and predicting no change gives 0.70. A change of insulator was 0.69 eV off for electrons, against 0.64, and 0.87 for holes, against 0.92. Without silica, both were about twice as far off as predicting no change. Against internal photoemission, the conduction edges of insulators other than silica lay 0.5 eV too low on silicon, on average, and 0.5 eV too high on germanium. Barriers for holes were 0.7 eV too high on average, and Al₂O₃'s and HfO₂'s on silicon 0.9 to 2.3 eV too high. Nine of the alloy channels weren't compared, SiGe among them. The channel's gap, which the barrier for electrons subtracts, is unchecked, as are the density, the permittivity and the bonds.", "properties": {}}, "caveats": ["By our own rule, a cell is partly crystallised if its cations' strongest Bragg peak is over half a perfect crystal's. Glassy ones have 0.15 to 0.4 of it, and some lie between.", "The hybrid's gaps of these glasses can miss those of real films by about 2 eV either way. Silica's is 9.9 eV against a measured 8.9 (Afanas'ev and Stesmans, 2000)."], "quench_ps": 13.8, "partly_crystallised": false, "density_g_cm3": 3.17, "optical_permittivity_zz": 3.053, "gap_ev": {"r2scan": 3.368, "hse06": 4.347, "dielectric_dependent_pbe0": 5.769, "dielectric_dependent_pbe0_with_vibrations": 5.641}, "cations": {"Ca": {"anions_around": 5.35, "median_bond_angstrom": 2.34}, "Ge": {"anions_around": 4.0, "median_bond_angstrom": 1.758}}, "largest_force_left_ev_angstrom": 0.058, "structure_from_learned_potential": {"lattice_angstrom": [[12.02, 0.0, 0.0], [0.0, 12.02, 0.0], [0.0, 0.0, 12.02]], "sites_fractional": [["O", 0.5948, 0.9799, 0.949], ["O", 0.1274, 0.8392, 0.1338], ["O", 0.527, 0.4868, 0.1321], ["Ge", 0.3529, 0.0051, 0.4077], ["O", 0.8153, 0.2506, 0.6185], ["Ca", 0.1467, 0.0103, 0.0773], ["O", 0.4637, 0.9926, 0.3132], ["O", 0.5911, 0.2105, 0.6998], ["O", 0.302, 0.6893, 0.2526], ["Ca", 0.8716, 0.0206, 0.2044], ["O", 0.0332, 0.1133, 0.1819], ["Ca", 0.2745, 0.71, 0.0732], ["O", 0.7291, 0.3176, 0.2], ["Ge", 0.0786, 0.8115, 0.8773], ["Ca", 0.6411, 0.949, 0.3821], ["Ge", 0.5851, 0.5358, 0.8228], ["Ca", 0.9533, 0.2696, 0.1135], ["Ca", 0.0954, 0.1236, 0.3555], ["Ca", 0.2943, 0.108, 0.6758], ["Ca", 0.7879, 0.966, 0.9295], ["Ca", 0.005, 0.4082, 0.8746], ["O", 0.9174, 0.1068, 0.4265], ["O", 0.0311, 0.9434, 0.9204], ["Ca", 0.4114, 0.1725, 0.2162], ["O", 0.123, 0.0567, 0.6288], ["O", 0.3605, 0.6743, 0.5778], ["O", 0.9135, 0.9047, 0.5744], ["O", 0.3102, 0.3195, 0.1447], ["O", 0.3496, 0.279, 0.6097], ["O", 0.4445, 0.7886, 0.0304], ["O", 0.0042, 0.7169, 0.9737], ["Ca", 0.4706, 0.3501, 0.7365], ["Ge", 0.9932, 0.7861, 0.1081], ["O", 0.0918, 0.4142, 0.2084], ["O", 0.4369, 0.5273, 0.8266], ["O", 0.2797, 0.1214, 0.3592], ["Ca", 0.069, 0.0886, 0.8026], ["Ca", 0.5932, 0.4244, 0.3023], ["Ca", 0.0651, 0.4472, 0.3958], ["Ge", 0.2414, 0.6033, 0.5358], ["Ca", 0.3498, 0.925, 0.9144], ["O", 0.6293, 0.4025, 0.8686], ["O", 0.7662, 0.6128, 0.1135], ["O", 0.7077, 0.4116, 0.4659], ["O", 0.2957, 0.8738, 0.4326], ["Ca", 0.4341, 0.8499, 0.5922], ["O", 0.242, 0.0671, 0.8499], ["Ca", 0.8238, 0.6605, 0.9071], ["Ca", 0.3636, 0.5201, 0.2653], ["O", 0.6286, 0.5455, 0.6841], ["O", 0.1243, 0.3092, 0.0015], ["O", 0.0593, 0.7794, 0.7385], ["O", 0.8737, 0.868, 0.0989], ["Ca", 0.5124, 0.9458, 0.1188], ["Ca", 0.5792, 0.1614, 0.903], ["O", 0.1127, 0.2874, 0.475], ["Ca", 0.7862, 0.4314, 0.6755], ["Ca", 0.9278, 0.5287, 0.16], ["Ca", 0.6038, 0.6278, 0.51], ["O", 0.2532, 0.5165, 0.0514], ["O", 0.4748, 0.2886, 0.3618], ["O", 0.6784, 0.0937, 0.5221], ["Ca", 0.7471, 0.8811, 0.6537], ["Ca", 0.3204, 0.6702, 0.7733], ["O", 0.4218, 0.8302, 0.7692], ["Ca", 0.301, 0.3036, 0.4287], ["O", 0.2191, 0.7831, 0.9041], ["O", 0.6322, 0.6299, 0.9214], ["O", 0.5078, 0.5876, 0.3572], ["Ca", 0.0039, 0.6206, 0.6521], ["Ca", 0.5779, 0.6666, 0.1112], ["O", 0.9018, 0.5359, 0.7819], ["O", 0.8932, 0.4134, 0.0181], ["Ca", 0.4484, 0.7641, 0.3342], ["O", 0.5597, 0.1784, 0.0953], ["O", 0.8235, 0.9035, 0.3503], ["Ge", 0.1896, 0.3942, 0.1028], ["Ca", 0.7831, 0.7418, 0.2567], ["Ca", 0.1508, 0.7762, 0.322], ["Ca", 0.7077, 0.4429, 0.0446], ["Ca", 0.1819, 0.3613, 0.6439], ["Ca", 0.1074, 0.8793, 0.5782], ["Ca", 0.286, 0.1945, 0.973], ["O", 0.4226, 0.2671, 0.8876], ["O", 0.6065, 0.8157, 0.2342], ["O", 0.7716, 0.6309, 0.413], ["Ge", 0.7171, 0.1493, 0.6549], ["Ca", 0.4234, 0.4234, 0.9984], ["O", 0.7075, 0.1009, 0.2727], ["O", 0.1266, 0.6858, 0.4943], ["Ca", 0.5119, 0.1925, 0.5187], ["O", 0.4084, 0.037, 0.5416], ["O", 0.7983, 0.1357, 0.0609], ["O", 0.893, 0.4339, 0.3202], ["O", 0.9828, 0.6968, 0.2229], ["Ca", 0.5727, 0.809, 0.8767], ["Ge", 0.692, 0.1845, 0.1531], ["O", 0.2532, 0.4909, 0.4407], ["O", 0.1887, 0.5472, 0.6659], ["O", 0.7579, 0.815, 0.8251], ["Ca", 0.9937, 0.1941, 0.5877], ["O", 0.7642, 0.0537, 0.7526], ["O", 0.6013, 0.8194, 0.5254], ["Ca", 0.7732, 0.2294, 0.4066], ["Ge", 0.9212, 0.958, 0.441], ["Ge", 0.8224, 0.4975, 0.4304], ["O", 0.334, 0.0442, 0.0793], ["O", 0.9227, 0.4903, 0.5385], ["O", 0.0582, 0.9321, 0.3941], ["O", 0.0587, 0.2751, 0.7481]]}, "structure_after_r2scan": {"lattice_angstrom": [[12.043, 0.233, -0.02], [0.233, 12.067, -0.01], [-0.02, -0.01, 11.86]], "sites_fractional": [["O", 0.5876, 0.9766, 0.9517], ["O", 0.1267, 0.8487, 0.1306], ["O", 0.5411, 0.4864, 0.1406], ["Ge", 0.3461, 0.0022, 0.4189], ["O", 0.8134, 0.2428, 0.6105], ["Ca", 0.1428, 0.0167, 0.0622], ["O", 0.4592, 0.9809, 0.3267], ["O", 0.5931, 0.2148, 0.6985], ["O", 0.3093, 0.7014, 0.2569], ["Ca", 0.8666, 0.031, 0.1983], ["O", 0.0276, 0.1247, 0.17], ["Ca", 0.2815, 0.7151, 0.0751], ["O", 0.7407, 0.3039, 0.2122], ["Ge", 0.0755, 0.8098, 0.8752], ["Ca", 0.6397, 0.942, 0.3825], ["Ge", 0.5838, 0.5225, 0.8293], ["Ca", 0.942, 0.2969, 0.1617], ["Ca", 0.0974, 0.1239, 0.3442], ["Ca", 0.2825, 0.1141, 0.6915], ["Ca", 0.7857, 0.9607, 0.9308], ["Ca", 0.0025, 0.3967, 0.8738], ["O", 0.9117, 0.1135, 0.4082], ["O", 0.0172, 0.9394, 0.9156], ["Ca", 0.4166, 0.1638, 0.2225], ["O", 0.1197, 0.0572, 0.6283], ["O", 0.3565, 0.6732, 0.5804], ["O", 0.9122, 0.9194, 0.5724], ["O", 0.3144, 0.3133, 0.1526], ["O", 0.3405, 0.2759, 0.6101], ["O", 0.4476, 0.7867, 0.0303], ["O", 0.0049, 0.7163, 0.9753], ["Ca", 0.4606, 0.3495, 0.7348], ["Ge", 0.9951, 0.7954, 0.1074], ["O", 0.0992, 0.4223, 0.1984], ["O", 0.4364, 0.5212, 0.8316], ["O", 0.2807, 0.1219, 0.3634], ["Ca", 0.0487, 0.0864, 0.7989], ["Ca", 0.5908, 0.4193, 0.3114], ["Ca", 0.0719, 0.4575, 0.3859], ["Ge", 0.2409, 0.6034, 0.5351], ["Ca", 0.349, 0.9256, 0.917], ["O", 0.6188, 0.3928, 0.8933], ["O", 0.7764, 0.6201, 0.1043], ["O", 0.7233, 0.4129, 0.4574], ["O", 0.286, 0.8755, 0.4437], ["Ca", 0.4292, 0.8447, 0.5971], ["O", 0.2185, 0.0656, 0.8679], ["Ca", 0.823, 0.6579, 0.9007], ["Ca", 0.3657, 0.5295, 0.2656], ["O", 0.6283, 0.521, 0.6883], ["O", 0.1583, 0.3459, 0.9755], ["O", 0.0588, 0.7762, 0.7347], ["O", 0.8717, 0.8746, 0.099], ["Ca", 0.5098, 0.9356, 0.1226], ["Ca", 0.5866, 0.1597, 0.9018], ["O", 0.1122, 0.2907, 0.4619], ["Ca", 0.797, 0.4269, 0.6608], ["Ca", 0.9483, 0.5466, 0.1367], ["Ca", 0.6108, 0.6226, 0.5171], ["O", 0.2814, 0.5246, 0.0771], ["O", 0.4853, 0.277, 0.3727], ["O", 0.6776, 0.0791, 0.5296], ["Ca", 0.7451, 0.8874, 0.6494], ["Ca", 0.3197, 0.6657, 0.777], ["O", 0.4185, 0.8241, 0.7739], ["Ca", 0.3024, 0.304, 0.4237], ["O", 0.217, 0.786, 0.9047], ["O", 0.6353, 0.6238, 0.917], ["O", 0.5098, 0.5833, 0.3684], ["Ca", 0.0036, 0.6209, 0.6473], ["Ca", 0.5826, 0.6637, 0.1108], ["O", 0.9042, 0.5316, 0.7762], ["O", 0.8982, 0.4076, 0.0238], ["Ca", 0.4544, 0.7635, 0.345], ["O", 0.5501, 0.2174, 0.0903], ["O", 0.8238, 0.9091, 0.3449], ["Ge", 0.2061, 0.4048, 0.1], ["Ca", 0.7895, 0.7433, 0.2553], ["Ca", 0.1528, 0.7827, 0.3214], ["Ca", 0.7169, 0.4438, 0.0546], ["Ca", 0.1721, 0.3625, 0.639], ["Ca", 0.1082, 0.8812, 0.576], ["Ca", 0.287, 0.1955, 0.9775], ["O", 0.4193, 0.2482, 0.8758], ["O", 0.6077, 0.8087, 0.2372], ["O", 0.7748, 0.6342, 0.4143], ["Ge", 0.7186, 0.1474, 0.6571], ["Ca", 0.449, 0.3971, 0.012], ["O", 0.6809, 0.0935, 0.2636], ["O", 0.1244, 0.686, 0.4902], ["Ca", 0.5025, 0.1769, 0.5306], ["O", 0.3966, 0.0319, 0.5572], ["O", 0.7735, 0.128, 0.0497], ["O", 0.9019, 0.451, 0.2971], ["O", 0.9891, 0.706, 0.2235], ["Ca", 0.573, 0.8054, 0.8754], ["Ge", 0.6802, 0.1869, 0.1493], ["O", 0.2565, 0.4928, 0.4362], ["O", 0.1885, 0.5455, 0.6638], ["O", 0.7553, 0.8128, 0.8189], ["Ca", 0.9947, 0.1964, 0.5732], ["O", 0.7651, 0.0564, 0.7612], ["O", 0.5977, 0.8143, 0.527], ["Ca", 0.751, 0.2189, 0.4073], ["Ge", 0.9196, 0.9658, 0.435], ["Ge", 0.831, 0.5001, 0.4169], ["O", 0.3361, 0.0412, 0.0855], ["O", 0.9326, 0.4877, 0.5267], ["O", 0.0574, 0.9388, 0.3901], ["O", 0.05, 0.271, 0.739]]}, "run_times": ["r²SCAN and HSE06 on the channel's crystal in our DFT code (8 atoms): 40 s on 16 vCPUs (AMD EPYC).", "melt and quench of the insulator on the channel with PET-MAD, 10 runs (236 atoms): 780 to 1,781 s each on 16 vCPUs (AMD EPYC, Intel Xeon).", "r²SCAN relaxation of the stack in our DFT code, 10 runs (236 atoms): 218 to 435 s each on 16 vCPUs (AMD EPYC, Intel Xeon).", "melt, quench and vibrations of the glass with PET-MAD, on its energy's gradient, 6 runs (110 atoms): 3,558 to 3,874 s each on 4 vCPUs (AMD EPYC).", "r²SCAN relaxation of the glass in our DFT code, 6 runs (110 atoms): 79 to 271 s each on 16 vCPUs (AMD EPYC).", "levels of the glass in our DFT code, once with HSE06 and twice with dielectric-dependent PBE0, 6 runs (110 atoms): 296 to 1,236 s each on 16 vCPUs (AMD EPYC, Intel Xeon)."]}